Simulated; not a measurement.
{"formula": "CuC10N4H4S4Cl2", "space_group": "P-1", "property": "dielectric response", "method": {"name": "PBEsol+U (U = 7 eV on Cu) perturbation theory, at 0 K, in its magnetic order", "program": "dft", "known_error": "In our tests of PBEsol on magnetic insulators, nearly all with a U, the electronic permittivity was typically 17% above the measured one (17 crystals, whose mean errors ran from 5 to 40%), and the static one typically 15% off, mostly too high, and at worst by about 43% (19, many measured at room temperature), but no tested crystal was molecular or hydrogen-bonded or was made of layers or chains."}, "notes": ["The remaining notes are on the crystal's structure and ground state.", "r²SCAN binds monovalent Cu in halides too weakly against divalent Cu and the metal, by 0.3 to 0.5 eV for each Cu atom in our tests against measurement. So it makes the real CuCl, CuBr and CuI unstable, and halides with less Cu too stable.", "Without a U, the gap in r²SCAN+rVV10 of a compound with moments on an open d shell can be several times too narrow.", "r²SCAN+rVV10 can choose the wrong magnetic order, or give one to a crystal that really has none."], "caution": "Some of these results are doubtful; see the notes after them.", "values": {"static_permittivity": null, "electronic_permittivity": null, "ionic_permittivity": null, "refractive_index": null, "principal_refractive_indices": null, "birefringence": null, "reflectance_below_the_gap": null, "electronic_polarisability_Å3_per_formula_unit": null, "static_permittivity_tensor": null, "electronic_permittivity_tensor": null, "born_charges_e": null, "infrared_active_frequencies_cm-1": null, "permittivity_that_each_adds": null, "other_optical_frequencies_cm-1": null, "highest_polar_longitudinal_frequency_cm-1": null}, "structure": {"cell": {"a": 3.807, "b": 7.917, "c": 11.31, "alpha": 99.29, "beta": 97.78, "gamma": 91.88}, "sites": [["Cu", "1a", 0, 0, 0], ["C", "2i", 0.0601, 0.6605, 0.8576], ["C", "2i", 0.0787, 0.5326, 0.7607], ["C", "2i", 0.1336, 0.1565, 0.2717], ["C", "2i", 0.134, 0.2943, 0.3696], ["C", "2i", 0.4076, 0.0471, 0.4629], ["N", "2i", 0.0192, 0.4448, 0.3539], ["N", "2i", 0.0389, 0.1811, 0.1582], ["H", "2i", 0.1278, 0.6405, 0.9499], ["H", "2i", 0.1708, 0.4082, 0.7751], ["S", "2i", 0.2534, 0.9613, 0.3112], ["S", "2i", 0.2956, 0.2557, 0.5138], ["Cl", "2i", 0.3448, 0.1716, 0.9205]], "relaxed_in": "r²SCAN+rVV10", "starting_structure": "a measured one from the Crystallography Open Database"}, "ground_state": {"method": "r²SCAN+rVV10", "program": "dft", "energy_above_hull_meV_per_atom": 293, "magnetic_order": "antiferromagnetic"}, "notes_on_the_results": {"notes": ["In r²SCAN+rVV10 the gap is under 0.3 eV, so the crystal was relaxed again in PBEsol+U, with a U of 7 eV on Cu. These results are for that crystal, and the structure that is given is the one from which it began. The new cell is 6.1% larger, and its gap on the k-mesh is 0.13 eV.", "The numbers that follow are only as calculated, and are too unsure to count as results. In PBEsol+U the least direct gap is only 0.14 eV, under our limit of 0.3 eV, below which the response to a field may not be converged.", "Electronic permittivity ε∞, with the ions held: principal values of 4.09, 6.03 and 18.44, with a mean of 9.52. Well below the gap and above the vibrations, the mean gives a refractive index of 3.086, and the birefringence is 2.273. The least direct gap is only 0.14 eV in PBEsol+U, whose gaps are usually too narrow, so the electronic permittivity and the figures that grow with it may be too large. In our tests r²SCAN's ε∞ was 7% above measurement in GaAs, but 29% in Cu₂O, whose band edge has d states.", "Born charges in e, as means over directions, with their range over an element's sites: Cu +1.07, C −0.32 to +0.55, N −0.51 to +0.09, H +0.17 to +0.21, S −0.09 to +0.04, Cl −0.89.", "The static permittivity is too unsure to count as a result. A polar vibration, at 54 cm⁻¹, is too near zero to tell whether the crystal would distort, since for such a vibration a real frequency under 60 cm⁻¹ can't be told from an imaginary one. As calculated, the static permittivity would be principal values of 4.77, 10.7 and 19.8, with a mean of 11.8. The lowest vibration that adds 0.1 or more is at 46 cm⁻¹ (kinetic energy 30% S, 27% Cu, 25% Cl and 12% C). The polar vibrations' mean frequency, weighted by what each adds and taken over inverse squares, is only roughly 59 cm⁻¹.", "Optical vibrations at Γ, without the longitudinal shift, run from 46 to 3138 cm⁻¹, and number 72. The lowest optical vibration's kinetic energy is 30% S, 27% Cu, 25% Cl and 12% C, and the highest one's 91% H. With the field that a long polar wave brings, the highest frequency in any direction is 3139 cm⁻¹."]}, "run_times": {"this_property": ["PBEsol+U single point, 3 runs (50 atoms, spin-polarised): from 10 s (18 k-points) to 24 s (96 k-points) on 16 vCPUs (AMD EPYC), summing to 46 s.", "PBEsol+U search for the lowest filling of the orbitals (50 atoms, 4 k-points, spin-polarised, light settings): 34 s on 4 vCPUs (Intel Xeon).", "PBEsol+U relaxation, 3 runs (50 atoms, spin-polarised): from 25 s (60 k-points, 2 steps) to 2.0 min (32 k-points, 13 steps) on 16 vCPUs, summing to 2.9 min.", "PBEsol+U single point with band energies, 2 runs (50 atoms, 60 k-points, spin-polarised): 35 s (bands at 44 k-points) and 60 s (bands at 145 k-points) on 16 vCPUs (AMD EPYC).", "PBEsol+U DFPT Γ-point phonons, permittivity and Born charges with their ground state (50 atoms, 60 k-points, 100-point k-mesh for the density and further k-points of its own for the field's response, spin-polarised): 17 min on 32 vCPUs (Intel Xeon).", "Together these used 10 vCPU-hours."]}}